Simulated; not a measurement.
{"series": "Ti(CH3)Cl3*, on the clean faces of conductors", "what_changes": "the face", "about": "These values are gathered from the members' own records, and the series may have further members that aren't given here. A pair of members is compared in the methods that have both. The methods disagree on it if two put it in opposite orders, each by more than any stated margin, and it's otherwise too close to tell if one is within that margin. Signs are counted likewise. A percentage is null where the mean size is within the margin. Agreement between methods doesn't show that they're right.", "quantities": [{"quantity": "the energy of Ti(CH3)Cl3(g) → Ti(CH3)Cl3*, in eV", "methods_and_checks": ["Plane-wave PAW DFT. rev-vdW-DF2 made the structures and vibrations, from starts that learned potentials proposed, and r²SCAN+rVV10, optB88-vdW and RPBE are single points on those structures. optB88-vdW is close kin to rev-vdW-DF2, so their agreement shows little, and RPBE has no dispersion, so it binds large fragments too weakly. A star marks what is adsorbed. Each fragment is alone in its cell on a clean face, where a film that grows is crowded and rough. Energies are electronic, with no zero-point energy unless they say so. Against 9 binding energies of H, O and small molecules on Ru, Rh and Ir, derived from measurements, the mean absolute error was 0.33 eV (29% of the mean size) in rev-vdW-DF2, 0.49 (43%) in r²SCAN+rVV10, 0.33 (29%) in optB88-vdW and 0.29 (25%) in RPBE. In rev-vdW-DF2, all of them were too strong. RPBE's error is mostly that of NH₃ and two alkanes, which it binds too weakly or not at all. In rev-vdW-DF2, 7 differences between them of over 0.2 eV (0.61 on average) were 25% off, and 100% had the right sign. So rev-vdW-DF2 missed our pass mark (0.2 eV and 25%, with differences under 50% off and 85% right in sign). Trends between faces are barely tested. No measured case had a halogen, a precursor or a large ligand, or was on Mo or a compound. In all 26 whole reactions that were checked against tabulated enthalpies (of metal halides, carbonyls and RuO₄), all four methods put the way from the gaseous precursor to the film too far uphill, by a mean 1.6 to 1.9 eV a molecule (47% to 57% of the mean size). Their spread doesn't show this error, and how it's shared among the steps is unknown."], "members": [{"member": "Al₃Ti(110)", "rev-vdW-DF2": -2.25, "r²SCAN+rVV10": -2.34, "optB88-vdW": -2.25, "RPBE": -0.92}, {"member": "C49-TiSi₂(021)", "rev-vdW-DF2": -0.45, "r²SCAN+rVV10": -0.47, "optB88-vdW": -0.57, "RPBE": 0.28}, {"member": "C54-TiSi₂(111)", "note": "In DFT 1 of its 5 starts didn't stay whole, and the lowest of those became TiCl3* + CH3*, so this minimum may be a high and short-lived one, whose energy is no guide to how strongly the face binds it.", "rev-vdW-DF2": -1.11, "r²SCAN+rVV10": -1.08, "optB88-vdW": -1.14, "RPBE": 0.09}, {"member": "C54-TiSi₂(131)", "note": "In DFT 3 of its 5 starts didn't stay whole, and the lowest of those became TiCl3* + CH3*, so this minimum may be a high and short-lived one, whose energy is no guide to how strongly the face binds it.", "rev-vdW-DF2": -3.15, "r²SCAN+rVV10": -3.23, "optB88-vdW": -3.13, "RPBE": -1.48}, {"member": "TiN(100)", "rev-vdW-DF2": -3.45, "r²SCAN+rVV10": -3.93, "optB88-vdW": -3.59, "RPBE": -1.63}, {"member": "Ti₅Si₃(0001)", "note": "It has no spin in r²SCAN+rVV10, which would make the slab a stronger magnet. Its energy includes rev-vdW-DF2's change with spin less the clean slab's, of -0.03 eV. It had the program's warning on its electronic state: unconfirmed state. In DFT 1 of its 5 starts didn't stay whole, and the lowest of those became Ti(CH3)Cl2* + Cl*, so this minimum may be a high and short-lived one, whose energy is no guide to how strongly the face binds it.", "rev-vdW-DF2": -2.87, "r²SCAN+rVV10": -3.0, "optB88-vdW": -2.83, "RPBE": -1.39}, {"member": "γ-TiAl(110)", "rev-vdW-DF2": -2.36, "r²SCAN+rVV10": -2.51, "optB88-vdW": -2.39, "RPBE": -1.13}], "agreement": {"margin": 0.05, "all methods but RPBE": {"on_each_member's_sign": {"agree": 7, "disagree": 0}, "on_each_pair's_order": {"agree": 21, "disagree": 0}}, "all methods": {"on_each_member's_sign": {"agree": 5, "disagree": 2}, "on_each_pair's_order": {"agree": 21, "disagree": 0}}, "r²SCAN+rVV10 against rev-vdW-DF2": {"on_each_member's_sign": {"agree": 7, "disagree": 0}, "on_each_pair's_order": {"agree": 21, "disagree": 0}, "mean_difference": -0.131, "mean_absolute_difference_as_percent_of_the_mean_size": 6.3, "mean_absolute_difference_in_changes_between_members_as_percent_of_their_mean_size": 13.4}, "optB88-vdW against rev-vdW-DF2": {"on_each_member's_sign": {"agree": 7, "disagree": 0}, "on_each_pair's_order": {"agree": 21, "disagree": 0}, "mean_difference": -0.0371, "mean_absolute_difference_as_percent_of_the_mean_size": 2.4, "mean_absolute_difference_in_changes_between_members_as_percent_of_their_mean_size": 6.2}, "RPBE against rev-vdW-DF2": {"on_each_member's_sign": {"agree": 5, "disagree": 2}, "on_each_pair's_order": {"agree": 21, "disagree": 0}, "mean_difference": 1.35, "mean_absolute_difference_as_percent_of_the_mean_size": 60.5, "mean_absolute_difference_in_changes_between_members_as_percent_of_their_mean_size": 32.6}}}]}